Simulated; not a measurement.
{"formula": "CaMn6SiO12", "space_group": "I4_1/acd", "property": "refractive index and optical absorption", "method": {"name": "r²SCAN+U by independent particles, moved to HSE06's gap, without excitons, local fields, phonons or spin–orbit coupling", "program": "dft", "known_error": "We have no test on magnets, and in our tests on 54 other crystals with direct gaps over 1.2 eV, it missed the refractive index measured below the gap by 3% on average."}, "notes": ["The onsets share the error of HSE06's gap. In our tests on 44 magnetic insulators of 3d metals, HSE06 missed the measured gap, mostly an edge of absorption, by 0.7 eV on average, and was usually too wide.", "Coordinates of k are in the reciprocal axes of the conventional cell.", "The remaining notes are on the crystal's structure and ground state.", "In our tests on oxides, the gap in r²SCAN with a U missed measured ones by 0.5 eV on average, and was about as often too wide as too narrow.", "r²SCAN+U can choose the wrong magnetic order, or give one to a crystal that really has none."], "caution": "Some of these results are doubtful; see the notes after them.", "values": {"refractive_index_at_long_wavelengths": 2.23, "electronic_permittivity": 4.96, "refractive_index_at_589_nm": 2.41, "refractive_index_at_589_nm_by_polarisation": {"across c": 2.4, "along c": 2.43}, "birefringence_at_long_wavelengths": 0.034, "birefringence_at_589_nm": 0.031, "abbe_number": null, "onset_of_direct_absorption_at_1_per_μm_eV": 2.39, "onset_above_band_gap_eV": 0.2, "onset_of_direct_absorption_at_10_per_μm_eV": 3.23, "direct_absorption_at_589_nm_per_μm": 0, "efficiency_of_an_ideal_solar_cell_0.5_μm_thick_by_direct_absorption_percent": 13.6}, "structure": {"origin_choice": 2, "cell": {"a": 9.495, "c": 18.913}, "sites": [["Ca", "8b", 0, 0.25, 0.125], ["Mn", "16c", 0, 0, 0], ["Mn", "16e", 0.0282, 0, 0.25], ["Mn", "16f", 0.2373, 0.4873, 0.125], ["Si", "8a", 0, 0.25, 0.375], ["O", "32g", 0.0818, 0.1376, 0.9247], ["O", "32g", 0.1161, 0.0958, 0.698], ["O", "32g", 0.1416, 0.0798, 0.0566]], "relaxed_in": "r²SCAN+U (U = 1.7 eV on Mn)", "starting_structure": "a measured one from the Crystallography Open Database"}, "ground_state": {"method": "r²SCAN+U", "program": "dft", "energy_above_hull_meV_per_atom": 0, "magnetic_order": "ferromagnetic"}, "notes_on_the_results": {"notes": ["Every transition is moved up by 1.40 eV, which makes the least direct gap 2.31 eV, as in HSE06. The band gap in HSE06 is 2.19 eV, and without phonons nothing is absorbed between the two.", "The transition across r²SCAN+U's least direct gap, at the zone-boundary point k = (0, 0, 1), is forbidden or nearly so: its Kane energy 2|p|²/m is under 0.01 eV. The first transition at that point whose mean Kane energy is 1 eV or more lies 1.14 eV higher.", "The polarisations' onsets lie close together: their spread, from where one reaches 1 per μm to where all do, is 0.03 eV.", "Up to 9 eV, the mean ε₂, smoothed by 0.1 eV, has 5 peaks, of which the lowest in energy and the most prominent are 1.3 at 2.8 eV, 4.2 at 4.0 eV, 4.3 at 5.1 eV and 4.1 at 8.3 eV.", "The mean index rises by 0.2676 from 656 to 486 nm, for an Abbe number of 5.3, which doesn't count, since the crystal absorbs at or near those wavelengths.", "Sunlight (AM1.5G) offers 10.9 mA/cm² above the band gap of 2.19 eV, of which a film 500 nm thick on a mirror, with no reflection at its front, absorbs 7.9 by direct transitions. With only the radiative loss of a perfect absorber with that gap, a film's efficiency would be 13.6%. That is as uncertain as the absorption near the edge.", "The shift exceeds the gap that it corrects, so the strength of the absorption near the edge is uncertain. Where that absorption is strong, the index is uncertain too, even at long wavelengths. In a magnet one shift for all transitions is crude, and those within an ion's own shell, which colour many such crystals, are missing.", "The remaining notes are on the crystal's structure and ground state.", "The gap depends on the magnetic order: on the k-points of the final runs in r²SCAN+U, an order with opposed spins at +19.2 meV per Mn has a gap about 0.4 eV wider than the given order's."]}, "run_times": {"this_property": ["HSE06 single point with band energies (80 atoms, 9 k-points, bands at 3 k-points, spin-polarised): 3.3 min on 32 vCPUs (AMD EPYC).", "r²SCAN+U single point with independent-particle optics (80 atoms, 64 k-points, 741 bands, k·p interpolation between the k-points, spin-polarised): 7.9 min on 16 vCPUs (AMD EPYC).", "r²SCAN+U single point with independent-particle optics (80 atoms, 64 k-points, 1 k-point for the optics, 237 empty bands, spin-polarised): 5.9 min on 16 vCPUs (AMD EPYC).", "Together these used 5.4 vCPU-hours."]}}